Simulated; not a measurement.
{"formula": "RbCd2Cl5", "space_group": "Cmcm", "property": "refractive index and optical absorption", "method": {"name": "r²SCAN+rVV10 by independent particles, moved to HSE06's gap, without excitons, local fields, phonons or spin–orbit coupling", "program": "dft", "known_error": "In our tests on 54 crystals with direct gaps over 1.2 eV, it missed the refractive index measured below the gap by 3% on average, while Abbe numbers were about a quarter too high, and absorption near the edge was often only half the measured."}, "notes": ["The onsets rest on HSE06's gap, which is too narrow in such halides, and leave out excitons, which lower a real edge and so take back part of that error. In our tests on five, that gap lay from 1.5 eV under the measured edge of absorption to 0.3 above it.", "The remaining notes are on the crystal's structure and ground state.", "The gap of a halide in r²SCAN+rVV10 is typically 25 to 35% too narrow, by our tests."], "structure": {"cell": {"a": 5.438, "b": 11.889, "c": 13.048}, "sites": [["Rb", "4c", 0, 0.0031, 0.25], ["Cd", "8f", 0, 0.352, 0.0585], ["Cl", "4c", 0, 0.2824, 0.25], ["Cl", "8f", 0, 0.1577, 0.5341], ["Cl", "8f", 0, 0.4446, 0.6219]], "relaxed_in": "r²SCAN+rVV10", "starting_structure": "a calculated one from the Alexandria database"}, "values": {"refractive_index_at_long_wavelengths": 1.79, "electronic_permittivity": 3.21, "refractive_index_at_589_nm": 1.83, "refractive_index_at_589_nm_by_polarisation": {"along a": 1.81, "along b": 1.82, "along c": 1.84}, "birefringence_at_long_wavelengths": 0.024, "birefringence_at_589_nm": 0.027, "abbe_number": 35, "onset_of_direct_absorption_at_1_per_μm_eV": 4.9, "onset_above_band_gap_eV": 0.69, "onset_of_direct_absorption_at_10_per_μm_eV": 5.43, "direct_absorption_at_589_nm_per_μm": 0, "efficiency_of_an_ideal_solar_cell_0.5_μm_thick_by_direct_absorption_percent": 0.0}, "ground_state": {"method": "r²SCAN+rVV10", "program": "dft", "energy_above_hull_meV_per_atom": 31, "magnetic_order": "none"}, "notes_on_the_results": {"notes": ["Every transition is moved up by 0.77 eV, which makes the least direct gap 4.34 eV, as in HSE06. The band gap in HSE06 is 4.21 eV, and without phonons nothing is absorbed between the two.", "The transition across r²SCAN+rVV10's least direct gap, at Γ, is weak: its Kane energy 2|p|²/m is 0.28 eV, as a mean over polarisations (0.00 along a, 0.00 along b and 0.85 along c). The first transition at that point whose mean Kane energy is 1 eV or more lies 0.60 eV higher.", "Direct absorption that is under 1 per μm, but can still matter in a thick piece, begins at the least direct gap of 4.34 eV.", "Some polarisation reaches 1 per μm at 4.53 eV, and at 4.96 eV all of them do, a spread of 0.43 eV. By axis, it is first reached at 4.96 eV along a, 4.90 eV along b and 4.53 eV along c.", "Up to 11 eV, the mean ε₂, smoothed by 0.1 eV, has peaks of 2.4 at 6.6 eV, 2.8 at 7.3 eV and 4.4 at 8.8 eV."]}, "run_times": {"this_property": ["HSE06 single point with band energies (16 atoms, 24 k-points, bands at 3 k-points): 17 s on 16 vCPUs (AMD EPYC).", "r²SCAN+rVV10 single point with independent-particle optics (16 atoms, 48 k-points, 24-point k-mesh for the optics, 160 bands, k·p interpolation between the k-points): 2.6 min on 4 vCPUs (Intel Xeon).", "r²SCAN+rVV10 single point with independent-particle optics (16 atoms, 48 k-points, 1 k-point for the optics, 38 empty bands): 49 s on 4 vCPUs (Intel Xeon).", "Together these used 18 vCPU-minutes."]}}